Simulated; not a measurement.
{"material": "amorphous SiO₂/largely crystalline HfO₂ with an oxide layer of 75% Ge and 25% Ce", "family": "dipole layers between amorphous silica and largely crystalline hafnia", "design": {"dopant": "Ge", "codopant": "Ce", "share": 25}, "added_cations_1e14_per_cm2": {"Ce": 1.81, "Ge": 5.44}, "method": "Learned potentials made this structure. NEP89 quenched the two films, and PET-MAD relaxed them, and then, with every mass set to 25 u, melted the middle of the stack at 5000 K, held it at 3200 K for 4.5 ps, cooled it to 1400 K in 9 ps and then to 100 K, and relaxed it. r²SCAN at 500 eV (PAW, Γ point, dipole correction) then relaxed it for up to 12 steps, towards 0.12 eV/Å. Atoms tagged 0 stayed where the potentials put them, and those tagged 2 moved as one body. The undoped stacks' and crystalline oxides' values were calculated beforehand in the DFT code, with the same PAW files. A threshold shift is the vacuum step of a blank, which is the same stack with a layer of HfO₂, less this stack's.", "check_against_measurements": "This method missed its check: for six elements, differences between mean shifts were 0.32 V off, where 0.25 was allowed and predicting no change gives 0.44. That supports a large change's direction, and not its size. The other quantities are unchecked. No measured shift was compared for Ce. No measured shift was compared for Ge.", "limits": "There is no silicon channel, gate metal or fixed charge, and the layer was put at the interface by hand. The potentials have no explicit long-range electrostatics. PET-MAD's energies favour large dipoles more than r²SCAN's do, so it probably exaggerates differences between layers. The slab's free faces can set its gap. The melt's height is fixed by an assumed volume for each oxide, which the added thickness mostly repeats.", "note": "This is one small glass. Its step scatters from glass to glass by 0.6 to 1.2 V, depending on the layer, so only the mean of many is a prediction. A state's shares are as the DFT code divides it among the atoms, and another division would give other shares.", "zero_of_the_shifts": "The blank only adds HfO₂ to HfO₂, which should shift nothing, yet its vacuum step lies 0.26 ± 0.05 V from that of the stack with no layer, for an unknown cause. So the zero of these shifts is unsure by about that much, and those from the blank were mostly more negative than the measured ones.", "threshold_shift_of_all_cells_V": {"mean": -0.281, "standard_error": 0.07, "cells": 121, "mean_from_the_stack_with_no_layer": -0.006}, "r2SCAN": {"vacuum_step_hafnia_less_silica_eV": -1.565, "slab_gap_eV": 1.362, "highest_filled_state_shares": {"O": 0.93, "Si": 0.0, "Hf": 0.07, "Ce": 0.0, "Ge": 0.0}, "lowest_empty_state_shares": {"O": 0.04, "Si": 0.0, "Hf": 0.0, "Ce": 0.96, "Ge": 0.0}, "threshold_shift_V": 0.104, "largest_force_left_eV_per_angstrom": 0.083, "dopants": {"Ce": {"effective_coordination_number": 4.35, "oxygen_bond_angstrom": 2.191, "share_of_its_oxygens_on_Si": 0.3, "share_of_its_oxygens_on_Hf": 0.4}, "Ge": {"effective_coordination_number": 3.99, "oxygen_bond_angstrom": 1.752, "share_of_its_oxygens_on_Si": 0.28, "share_of_its_oxygens_on_Hf": 0.28}}, "Si_O_Si_bridges": 42, "oxygens_on_one_Si": 12, "O_O_bonds": 0}, "structure_from_the_learned_potentials": {"cell_angstrom": [10.5, 10.5, 29.0], "elements": "O Si O O O O O O O O O O O Si Si Si O O Si Si O O O O Si Si O Si Si O Si O Si O O O O Si O Si Si O O O Si O O O O O Si O O O O O O O Si O Si O Si O O Si Si Si Si O O O Hf O O Hf Hf O O O O O O O O O O O O Hf O O O Hf O Hf O O O O O O Hf O Hf O O Hf Hf Hf O O Hf O O O Hf Hf O O O O Hf O Hf Hf O Hf O Hf O Hf O O Hf Hf O O O Hf O O O Hf Ce O Ge Ge O O O O O Ge O O O O Ge Ge Ce Ge O O O O O O", "tags": "011001110001000011001101111100011001001110000010100101100001111000110011111211222221112122211112112122211122112122221122112121221122211222111212111111111111111111111111", "positions_angstrom": [[9.02, 7.674, 5.94], [7.462, 7.868, 13.0], [2.971, 7.33, 10.762], [6.569, 7.898, 8.55], [5.704, 0.952, 7.592], [3.589, 8.257, 13.219], [6.842, 6.494, 12.319], [2.739, 1.398, 9.916], [7.184, 9.766, 6.002], [5.627, 4.313, 5.374], [6.888, 3.154, 7.259], [5.081, 0.042, 18.799], [9.786, 10.264, 5.9], [10.114, 6.482, 6.278], [3.222, 9.884, 6.22], [6.782, 3.162, 5.631], [8.481, 8.101, 10.326], [8.937, 8.111, 18.361], [4.653, 4.762, 6.64], [9.652, 3.538, 5.915], [5.554, 5.943, 10.158], [0.457, 7.518, 10.473], [3.261, 10.345, 7.772], [5.723, 2.633, 9.665], [5.682, 5.559, 11.71], [1.873, 7.821, 9.664], [1.841, 9.428, 9.541], [9.767, 8.242, 11.29], [9.175, 4.836, 8.537], [6.327, 1.685, 5.14], [5.993, 0.391, 6.068], [6.982, 10.15, 9.922], [3.392, 0.901, 11.348], [0.166, 2.249, 5.773], [3.303, 5.57, 6.215], [10.455, 2.656, 11.788], [5.41, 5.811, 7.606], [2.508, 6.942, 6.632], [4.647, 10.36, 11.101], [6.602, 2.745, 11.021], [7.681, 8.892, 9.192], [2.224, 7.022, 8.225], [3.272, 8.268, 6.14], [9.987, 6.098, 7.87], [8.67, 9.215, 6.431], [1.891, 0.118, 5.599], [9.092, 7.627, 12.671], [4.352, 3.371, 7.476], [8.122, 3.023, 10.617], [10.084, 5.055, 5.468], [0.534, 0.724, 6.302], [9.107, 4.81, 12.393], [1.067, 7.062, 5.921], [3.858, 2.132, 12.251], [6.076, 3.985, 11.951], [8.748, 9.251, 8.052], [8.274, 3.358, 5.059], [9.363, 3.619, 7.498], [5.638, 2.512, 8.065], [6.59, 1.361, 11.878], [6.239, 10.349, 11.352], [4.296, 5.838, 12.458], [9.43, 3.786, 11.202], [4.597, 10.316, 5.5], [0.81, 0.624, 7.932], [6.348, 6.304, 8.806], [3.889, 9.479, 18.37], [3.13, 6.957, 12.333], [2.168, 0.381, 8.822], [7.698, 5.417, 8.801], [1.779, 6.315, 12.942], [9.998, 4.514, 9.887], [3.89, 4.408, 16.695], [3.317, 2.575, 16.144], [4.918, 8.207, 18.436], [2.019, 0.76, 23.508], [1.702, 6.416, 19.465], [4.38, 3.655, 20.162], [3.768, 7.159, 23.94], [3.768, 9.966, 23.881], [7.267, 9.968, 23.889], [7.27, 1.909, 23.939], [3.769, 4.717, 23.886], [5.186, 4.072, 15.168], [7.332, 8.182, 20.337], [3.144, 0.419, 14.6], [9.009, 4.763, 21.932], [10.38, 5.348, 19.307], [9.018, 7.484, 22.125], [9.018, 0.762, 23.511], [5.517, 10.011, 21.927], [3.348, 9.985, 16.949], [10.41, 5.763, 14.962], [0.696, 3.53, 18.501], [0.259, 7.836, 20.29], [2.019, 6.011, 23.513], [6.72, 9.18, 12.387], [7.294, 5.575, 19.555], [9.008, 10.012, 21.927], [8.153, 4.228, 16.445], [7.266, 4.719, 23.894], [5.518, 4.763, 21.932], [5.52, 0.762, 23.512], [1.936, 1.797, 18.351], [5.494, 1.777, 19.833], [3.555, 6.61, 20.209], [3.768, 1.907, 23.939], [0.269, 3.348, 22.413], [6.737, 9.206, 18.635], [1.916, 0.921, 20.168], [2.016, 4.759, 21.93], [0.523, 10.236, 16.817], [3.77, 8.597, 22.41], [2.019, 2.232, 22.121], [5.519, 7.484, 22.127], [2.016, 10.008, 21.926], [2.088, 0.886, 16.42], [8.977, 1.514, 20.01], [0.266, 9.966, 23.878], [0.27, 7.159, 23.939], [0.412, 2.956, 16.55], [7.393, 0.439, 19.552], [0.269, 8.596, 22.409], [9.086, 2.854, 18.46], [7.269, 3.352, 22.416], [0.27, 9.028, 18.333], [7.27, 7.16, 23.941], [3.769, 3.348, 22.412], [0.391, 2.626, 20.341], [5.098, 5.494, 19.936], [0.27, 1.908, 23.938], [9.017, 6.013, 23.516], [5.521, 2.234, 22.127], [7.268, 2.948, 20.316], [8.892, 6.859, 19.929], [5.52, 6.012, 23.517], [9.019, 2.236, 22.125], [0.268, 4.717, 23.884], [5.346, 5.109, 17.961], [7.243, 3.951, 18.288], [3.736, 1.27, 20.616], [2.019, 7.482, 22.123], [8.534, 1.258, 16.464], [7.268, 8.601, 22.413], [4.671, 2.268, 14.291], [0.481, 1.071, 14.108], [10.215, 10.038, 13.579], [7.576, 0.129, 15.53], [10.425, 0.134, 19.626], [2.542, 9.594, 19.327], [2.301, 4.73, 18.311], [10.057, 9.771, 11.827], [2.26, 10.489, 12.066], [0.234, 2.695, 13.503], [2.777, 5.597, 15.584], [6.275, 0.968, 14.753], [1.497, 7.525, 17.932], [9.231, 3.099, 14.377], [9.212, 2.806, 16.173], [2.581, 9.64, 13.562], [8.462, 5.48, 14.316], [1.529, 5.4, 14.418], [8.637, 9.91, 14.285], [1.025, 8.991, 14.099], [1.598, 3.683, 13.908], [7.096, 9.5, 16.727], [5.899, 2.58, 18.057], [7.431, 7.386, 14.54]]}, "structure_after_r2SCAN": {"cell_angstrom": [10.5, 10.5, 29.0], "elements": "O Si O O O O O O O O O O O Si Si Si O O Si Si O O O O Si Si O Si Si O Si O Si O O O O Si O Si Si O O O Si O O O O O Si O O O O O O O Si O Si O Si O O Si Si Si Si O O O Hf O O Hf Hf O O O O O O O O O O O O Hf O O O Hf O Hf O O O O O O Hf O Hf O O Hf Hf Hf O O Hf O O O Hf Hf O O O O Hf O Hf Hf O Hf O Hf O Hf O O Hf Hf O O O Hf O O O Hf Ce O Ge Ge O O O O O Ge O O O O Ge Ge Ce Ge O O O O O O", "tags": "011001110001000011001101111100011001001110000010100101100001111000110011111211222221112122211112112122211122112122221122112121221122211222111212111111111111111111111111", "positions_angstrom": [[9.02, 7.674, 5.94], [7.505, 7.792, 13.011], [2.988, 7.32, 10.761], [6.569, 7.898, 8.55], [5.704, 0.952, 7.592], [3.615, 8.196, 13.224], [6.848, 6.42, 12.379], [2.77, 1.366, 9.928], [7.184, 9.766, 6.002], [5.627, 4.313, 5.374], [6.888, 3.154, 7.259], [5.297, -0.155, 18.856], [9.786, 10.264, 5.9], [10.114, 6.482, 6.278], [3.222, 9.884, 6.22], [6.782, 3.162, 5.631], [8.493, 8.013, 10.285], [9.158, 7.912, 18.363], [4.653, 4.762, 6.64], [9.652, 3.538, 5.915], [5.586, 5.946, 10.174], [0.479, 7.472, 10.456], [3.261, 10.345, 7.772], [5.723, 2.595, 9.668], [5.701, 5.515, 11.714], [1.889, 7.813, 9.663], [1.84, 9.419, 9.534], [9.772, 8.175, 11.255], [9.175, 4.836, 8.537], [6.327, 1.685, 5.14], [5.993, 0.391, 6.068], [7.034, 10.115, 9.959], [3.422, 0.838, 11.35], [0.166, 2.249, 5.773], [3.303, 5.57, 6.215], [10.494, 2.635, 11.75], [5.41, 5.811, 7.606], [2.508, 6.942, 6.632], [4.678, 10.294, 11.106], [6.606, 2.688, 11.021], [7.698, 8.863, 9.194], [2.224, 7.022, 8.225], [3.272, 8.268, 6.14], [9.987, 6.098, 7.87], [8.67, 9.215, 6.431], [1.891, 0.118, 5.599], [9.116, 7.546, 12.635], [4.352, 3.371, 7.476], [8.131, 2.941, 10.612], [10.084, 5.055, 5.468], [0.534, 0.724, 6.302], [9.058, 4.699, 12.429], [1.067, 7.062, 5.921], [3.902, 2.046, 12.275], [6.086, 3.939, 11.93], [8.748, 9.251, 8.052], [8.274, 3.358, 5.059], [9.363, 3.619, 7.498], [5.638, 2.512, 8.065], [6.595, 1.311, 11.904], [6.267, 10.287, 11.376], [4.304, 5.781, 12.441], [9.42, 3.733, 11.199], [4.597, 10.316, 5.5], [0.81, 0.624, 7.932], [6.348, 6.304, 8.806], [4.1, 9.32, 18.362], [3.15, 6.91, 12.321], [2.168, 0.381, 8.822], [7.698, 5.417, 8.801], [1.81, 6.251, 12.937], [9.968, 4.511, 9.902], [4.047, 4.322, 16.676], [3.465, 2.503, 16.151], [5.118, 8.041, 18.376], [2.236, 0.522, 23.523], [1.924, 6.255, 19.474], [4.593, 3.456, 20.168], [3.985, 6.921, 23.954], [3.985, 9.728, 23.895], [7.484, 9.73, 23.903], [7.487, 1.671, 23.953], [3.986, 4.479, 23.9], [5.356, 3.962, 15.164], [7.54, 7.981, 20.345], [3.184, 0.336, 14.6], [9.226, 4.525, 21.947], [10.595, 5.175, 19.323], [9.234, 7.246, 22.139], [9.235, 0.524, 23.525], [5.734, 9.773, 21.941], [3.572, 9.919, 16.971], [10.498, 5.669, 14.968], [0.898, 3.367, 18.52], [0.473, 7.658, 20.299], [2.236, 5.773, 23.527], [6.742, 9.1, 12.4], [7.497, 5.388, 19.591], [9.224, 9.774, 21.941], [8.338, 4.106, 16.5], [7.483, 4.481, 23.908], [5.734, 4.525, 21.946], [5.737, 0.524, 23.526], [2.14, 1.651, 18.396], [5.706, 1.588, 19.844], [3.784, 6.444, 20.219], [3.985, 1.669, 23.953], [0.486, 3.11, 22.427], [6.94, 9.018, 18.652], [2.133, 0.726, 20.195], [2.233, 4.521, 21.944], [0.729, 10.095, 16.844], [3.987, 8.359, 22.424], [2.236, 1.994, 22.135], [5.736, 7.246, 22.141], [2.233, 9.77, 21.94], [2.263, 0.781, 16.477], [9.191, 1.334, 20.014], [0.483, 9.728, 23.892], [0.486, 6.921, 23.953], [0.603, 2.796, 16.558], [7.621, 0.243, 19.564], [0.486, 8.358, 22.423], [9.3, 2.66, 18.446], [7.486, 3.114, 22.43], [0.475, 8.856, 18.337], [7.487, 6.922, 23.955], [3.986, 3.11, 22.427], [0.594, 2.456, 20.358], [5.313, 5.294, 19.964], [0.487, 1.67, 23.952], [9.234, 5.775, 23.53], [5.738, 1.996, 22.141], [7.491, 2.754, 20.324], [9.106, 6.669, 19.938], [5.737, 5.774, 23.531], [9.236, 1.998, 22.139], [0.484, 4.479, 23.898], [5.543, 4.915, 17.982], [7.429, 3.767, 18.319], [3.95, 1.08, 20.643], [2.236, 7.244, 22.137], [8.675, 1.141, 16.413], [7.485, 8.363, 22.427], [4.789, 2.147, 14.291], [0.501, 0.996, 14.026], [10.243, 9.979, 13.506], [7.683, 0.0, 15.538], [10.639, -0.048, 19.64], [2.753, 9.421, 19.326], [2.502, 4.579, 18.306], [10.037, 9.714, 11.765], [2.288, 10.426, 12.055], [0.298, 2.631, 13.46], [2.891, 5.474, 15.552], [6.339, 0.783, 14.782], [1.72, 7.361, 17.942], [9.348, 3.044, 14.412], [9.393, 2.682, 16.195], [2.599, 9.576, 13.552], [8.52, 5.394, 14.391], [1.615, 5.314, 14.407], [8.687, 9.793, 14.248], [1.034, 8.913, 14.028], [1.667, 3.61, 13.868], [7.305, 9.355, 16.751], [6.124, 2.372, 18.067], [7.511, 7.305, 14.557]]}, "run_times": ["melt and quench of 2 cells with the learned potential PET-MAD, 64 runs (168 atoms): 2,099 to 6,248 s each on 4 vCPUs (AMD EPYC, Intel Xeon).", "r²SCAN relaxation, 127 runs (168 atoms): 336 to 10,335 s each on 16 vCPUs (AMD EPYC, Intel Xeon).", "HSE06 single point, 4 runs (168 atoms): 605 to 1,280 s each on 16 vCPUs (AMD EPYC, Intel Xeon)."]}